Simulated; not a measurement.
{"formula": "EuMnO3", "space_group": "Pnma", "property": "relaxed structure and ground state", "method": {"name": "PBEsol", "program": "dft", "in_general": "The crystal is relaxed with density functional theory in a plane-wave PAW code, using PBEsol, a GGA functional, with spin. DFT starts from a learned potential's guess (PET-MAD or PET-OMat) where that lies near the starting structure, and from the starting structure too where the guess goes far. A few collinear magnetic orders are tried wherever a moment survives, and the relaxation keeps the starting symmetry unless such an order lowers it. All this is at 0 K, for perfectly ordered crystals, without zero-point energy, spin–orbit coupling, a Hubbard U or long-range dispersion forces.", "caveats": ["PBEsol puts Eu's filled 4f levels too high, which narrows the gap of a compound of divalent Eu or closes it, and its volume can be 10% too small.", "The ground state's runs didn't search the filling of the open d or f shell, so a state of lower energy, perhaps with a gap, may have been missed."]}, "notes": ["PBEsol puts Eu's filled 4f levels too high, which narrows the gap of a compound of divalent Eu or closes it, and its volume can be 10% too small."], "caution": "Some of these results are doubtful; see the notes after them.", "values": {"volume_Å3_per_atom": 10.8, "density_g_per_cm3": 7.84, "formation_energy_eV_per_atom": -2.495, "band_gap_eV": 0.0, "magnetic_order": "ferrimagnetic", "net_spin_moment_μB_per_formula_unit": 3.24, "largest_atomic_spin_moment_μB": 6.25}, "structure": {"cell": {"a": 5.353, "b": 7.562, "c": 5.337}, "sites": [["Eu", "4c", 0.0344, 0.25, 0.4933], ["Mn", "4a", 0, 0, 0], ["O", "4c", 0.4921, 0.25, 0.5637], ["O", "8d", 0.2174, 0.5339, 0.7172]], "relaxed_in": "PBEsol", "starting_structure": "a measured one from the Crystallography Open Database", "before_relaxation": {"space_group": "Pnma", "cell": {"a": 5.866, "b": 7.448, "c": 5.34}, "sites": [["Eu", "4c", 0.0759, 0.25, 0.4841], ["Mn", "4a", 0, 0, 0], ["O", "4c", 0.47, 0.25, 0.6], ["O", "8d", 0.1746, 0.5487, 0.7065]]}}, "measured": ["Measured at an unlisted temperature: a = 5.866 Å, b = 7.448 Å and c = 5.340 Å (Mori et al., Materials Letters 54, 238, 2002; COD 1531803). The relaxed volume is 7.4% smaller. In the measured cell, the relaxed fractional coordinates put every atom within 0.28 Å of its measured place. One Eu atom's 8 nearest O in the measured crystal lie at a mean of 2.46 Å, and in the relaxed one the same atoms lie at a mean of 2.51 Å. Either the calculation or the measurement may be at fault, since published coordinates are often much less sure than the cell."], "notes_on_the_results": {"notes": ["Relaxed EuMnO₃: space group Pnma, 20 atoms in the primitive cell, 10.80 Å³ per atom, 7.84 g/cm³", "Neighbours: Eu has 10 O at 2.37 to 2.98 Å [2 more O at 3.14 Å]. Mn has 6 O at 1.92 Å [MnO₆ octahedron]. O1 has 2 Mn at 1.92 Å (159° apart) and 4 Eu (2 at 2.37 to 2.48 and 2 at 2.93 to 2.98 Å). O2 has 2 Mn at 1.92 Å (159° apart) and 3 Eu (1 at 2.40, 1 at 2.57 and 1 at 2.65 Å). The shortest Eu–Mn distance is 3.13 Å, Eu–Eu 3.73 Å and Mn–Mn 3.78 Å.", "DFT ends in this structure both from the starting structure and from a learned potential's guess.", "Formation energy: −2.495 eV per atom, from bcc Eu (space group Im-3m, antiferromagnetic in PBEsol), α-Mn (space group I-43m, taken as ferrimagnetic, unlike the real metal) and O₂ molecules.", "A moment of about 6 μB marks Eu as trivalent, or nearly so. The real trivalent ion has no moment in its ground state, since its orbital moment, which is left out here, cancels its spin. Functionals also tend to put its one empty majority-spin 4f level too low, which can make a gap far too narrow.", "Magnetism: ferrimagnetic, with a net moment of 3.24 μB per formula unit (μ₀M = 0.700 T). Spins are opposed in all of the Eu–Mn pairs at 3.13 Å and in all at 3.25 Å. The pairs of Mn spins that O bridges at over 140° are Mn–O–Mn at 3.78 Å (159°). The moments within atomic spheres, whose radii are about 0.4 of each atom's shortest bond and so grow with it, are Eu 6.25, Mn −2.57, O1 −0.09, O2 −0.09 μB.", "This is the lowest state found from 42 collinear starts. On the structure relaxed from parallel spins, rougher runs with fewer k-points give the states these energies in meV per Eu or Mn atom, by the share of pairs that are opposed: this order (none of Mn–Mn at 3.80 Å, none of Eu–Eu at 3.76 Å, none at 3.82 Å and all of Eu–Mn at 3.15 Å), −41; none of Mn–Mn at 3.80 Å, half of Eu–Eu at 3.76 Å, half at 3.82 Å and 3/4 of Eu–Mn at 3.15 Å, −25; none of Mn–Mn at 3.80 Å, all of Eu–Eu at 3.76 Å, all at 3.82 Å and half of Eu–Mn at 3.15 Å, −17.0; parallel, 0; all of Mn–Mn at 3.80 Å, none of Eu–Eu at 3.76 Å, none at 3.82 Å and half of Eu–Mn at 3.15 Å, +14.0. With each relaxed and with the full k-points, this state lies 44 meV per Eu or Mn atom below parallel spins. The list leaves out further states, from −16.2 up.", "Band gap (PBEsol): none, so it is a metal. The density of states at the Fermi level, averaged over about 0.1 eV, is 1.29 per eV per atom. Its spin polarisation is 76%, in favour of the majority spin."], "on_the_method": {"caveats": ["A moment of about 6 μB marks Eu as trivalent, or nearly so. The real trivalent ion has no moment in its ground state, since its orbital moment, which is left out here, cancels its spin. Functionals also tend to put its one empty majority-spin 4f level too low, which can make a gap far too narrow."]}}, "run_times": {"this_calculation": ["PBEsol single point, 27 runs (20 atoms, spin-polarised): from 14 s to 83 s (both of those: 96 k-points, light settings) on 4 vCPUs, summing to 13 min.", "PBEsol single point, 19 runs (spin-polarised): from 9 s to 34 s (both of those: 20 atoms, 96 k-points, light settings) on 16 vCPUs (AMD EPYC), summing to 5.9 min.", "PBEsol relaxation, 6 runs (20 atoms, spin-polarised): from 8 s (72 k-points, 2 steps) to 31 s (200 k-points, 7 steps) on 16 vCPUs (AMD EPYC), summing to 2.0 min.", "PBEsol single point with band energies (20 atoms, 392 k-points, bands at 172 k-points, spin-polarised): 61 s on 16 vCPUs (Intel Xeon).", "Together these used 3.3 vCPU-hours."]}}